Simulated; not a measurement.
{"formula": "Cs(NH3)NH2", "space_group": "Pnma", "property": "point defect", "of": {"defect": "interstitial Li"}, "method": {"name": "r²SCAN supercell at one k-point, searched from several starting structures in PBEsol, corrected for its size, and set against HSE06's band edges", "program": "VASP 6.6.1, with our DFT code for the band edges and the permittivity, and pydefect 0.10.1 for the correction"}, "notes": ["Charges from +1 to −1 were calculated, in a supercell of 128 atoms whose images lie 12.2 Å apart. There, at one mean-value k-point, away from Γ, VASP relaxed seven defect structures with PBEsol, and then, with r²SCAN, the best at each charge that the defect held. A relaxation stops, often at its first step in the second functional, once it is predicted to gain under 4 meV more in the first or 8 meV in the second, and that gain is counted. One that runs out of steps may have up to 50 meV left. The size correction (after Kumagai and Oba) uses a static permittivity of 5.5 to 9.7 by axis.", "Only its likeliest places were calculated, so a lower one may have been missed. Only the nearest neighbours are listed, so longer bonds may be left out. HSE06 often makes so wide a gap too narrow, by a few tenths of an eV or, in the widest, by over 2 eV, so levels may lie further from one edge or both than is given, and one just inside the true gap may be missed. The edges' error also passes into the formation energies of charged states, and of those with a shallow or localised carrier.", "The remaining notes are on the crystal's structure and ground state.", "The gap in r²SCAN is typically 20 to 30% too narrow, by our tests."], "caution": "Some of these results are doubtful; see the notes after them.", "structure": {"cell": {"a": 7.167, "b": 5.336, "c": 9.915}, "sites": [["Cs", "4c", 0.2205, 0.25, 0.071], ["N", "4c", 0.1426, 0.25, 0.376], ["N", "4c", 0.4945, 0.25, 0.7398], ["H", "4c", 0.1252, 0.25, 0.4784], ["H", "4c", 0.1362, 0.25, 0.756], ["H", "4c", 0.2849, 0.25, 0.3667], ["H", "8d", 0.0488, 0.5933, 0.2928]], "relaxed_in": "r²SCAN", "starting_structure": "a calculated one from the Materials Project"}, "values": {"host_band_gap_eV": 3.93, "stable_charges": [1, 0], "transition_levels": [{"charges": "+1/0", "above_valence_band_eV": 3.81, "below_conduction_band_eV": 0.12, "kind": "shallow donor"}], "formation_energy_with_fermi_level_at_valence_band_top_eV": {"+1": -1.6, "0": 2.2}, "formation_energy_with_fermi_level_in_mid_gap_eV": 0.36, "growth_for_these_energies": {"chemical_potentials_from_elements_at_0_K_eV": {"Li": -1.14}, "in_equilibrium_with": ["solid Cs₃(NH₃)₂(NH₂)₃ (structure by analogy)", "solid Cs₃(NH₃)₄H₃ (structure by analogy)", "solid CsLi(NH₂)₂ from the Materials Project"]}}, "ground_state": {"method": "r²SCAN", "program": "our DFT code", "energy_above_hull_meV_per_atom": 0, "magnetic_order": "none"}, "notes_on_the_results": {"notes": ["Aligned by the mean electrostatic potential, HSE06's valence-band top lies 0.62 eV below r²SCAN's, and its conduction-band bottom 0.17 eV above r²SCAN's, whose gap is 3.14 eV with the supercell's settings. Unless it is said below, a deep level stays put while those edges move, so its depth changes by that edge's shift.", "The level (+1/0) is shallow: no deeper state of its electron was found by a search that began in PBEsol, and a hydrogen-like model with a calculated band mass of 0.42 free-electron masses binds it by roughly 0.12 eV.", "At a charge of +1, it has 3 H at 1.87 to 2.28 Å and 3 N at 1.91 to 2.04 Å, and one H atom has moved 0.9 Å away from it.", "By these energies the crystal can't form from H₂ and N₂ at 1000 K and 1 bar (−0.71 eV for H and −1.03 eV for N), so the growth that needs the least of those gases is taken, whether or not it is the best. From its element at 0 K, whatever else that would form, it costs 1.14 eV less.", "With the Fermi level at the valence-band top, the formation energy is 7.18 eV at a charge of −1. By these runs that charge is never stable, and in a larger cell the defect may not keep it.", "With the Fermi level less than 1.60 eV above the valence-band top its energy is below zero, so it would form until it had pushed the Fermi level back.", "The remaining notes are on the crystal's structure and ground state.", "Learned potentials relaxed some other structures of this formula and put them higher, and DFT didn't calculate them, so one may still be lower."], "on_the_method": {"known_error": "This sort of defect wasn't checked systematically, but donors' levels deeper than 0.1 eV were 0.4 eV from measured ones on average, and anion vacancies' 0.6 eV; formation energies were 0.5 eV off for Schottky and Frenkel pairs, nearly all in halides, and a like calculation of neutral oxygen vacancies was 0.8 eV off."}}, "run_times": {"this_property": ["Our DFT code, r²SCAN single point (32 atoms, 36 k-points): 10 s on 4 vCPUs (Intel Xeon).", "Our DFT code, HSE06 single point with band energies (32 atoms, 18 k-points, bands at 2 k-points): 38 s on 16 vCPUs (AMD EPYC).", "Our DFT code, r²SCAN single point with band energies (32 atoms, 64 k-points, bands at 4 k-points): 4 s on 16 vCPUs (AMD EPYC).", "Our DFT code, r²SCAN DFPT Γ-point phonons, permittivity and Born charges with their ground state (32 atoms, 36 k-points, further k-points of its own for the field's response): 45 s on 16 vCPUs (AMD EPYC).", "pydefect, finite-size charge corrections, 7 runs: 2 to 3 s each on 4 vCPUs, summing to 15 s.", "Its runs, timed or not, include those on the perfect crystal, and any on an element, but not those behind its hull of competing phases."]}}